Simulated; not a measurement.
{"formula": "La2NiCoO6", "space_group": "R-3", "property": "band gap", "method": {"name": "HSE06, without phonons or spin–orbit coupling", "program": "dft", "known_error": "In our tests on 44 magnetic insulators of 3d metals, HSE06 missed the measured gap, mostly an edge of absorption, by 0.7 eV on average, and was usually too wide."}, "notes": ["The least direct gap is taken within one spin.", "HSE06 can hold up moments and open a false gap in a compound that is really a metal, as many with one d electron or a mixed valence are.", "Coordinates of k are in the reciprocal axes of the conventional cell.", "The remaining notes are on the crystal's structure and ground state.", "r²SCAN+U can choose the wrong magnetic order, or give one to a crystal that really has none."], "values": {"band_gap_eV": 1.26, "gap_type": "indirect", "valence_top_at": "zone-boundary point k = (0.5, 0, 0.5)", "conduction_bottom_at": "zone-boundary point k = (0, 0.5, 1)", "least_direct_gap_eV": 1.91, "least_direct_gap_at": "zone-boundary point k = (0.5, 0, 0.5)", "sizes_of_the_largest_moments_within_atomic_spheres_μB": {"Ni": 1.59, "Co": 1.35}}, "structure": {"cell": {"a": 5.495, "c": 13.142}, "sites": [["La", "6c", 0, 0, 0.2503], ["Ni", "3a", 0, 0, 0], ["Co", "3b", 0, 0, 0.5], ["O", "18f", 0.0114, 0.4486, 0.2488]], "relaxed_in": "r²SCAN+U (U = 2.4 eV on Ni and 2.3 eV on Co)", "starting_structure": "a calculated one from the Materials Project"}, "ground_state": {"method": "r²SCAN+U", "program": "dft", "energy_above_hull_meV_per_atom": 0, "band_gap_eV": 0.58, "magnetic_order": "ferromagnetic"}, "notes_on_the_results": {"notes": ["Both edges belong to the majority spin."]}, "run_times": {"this_property": ["HSE06 single point with band energies (10 atoms, 4×4×4 k-mesh, bands at 2 k-points, spin-polarised): 21 s on 16 vCPUs (Intel Xeon 6975P-C)."]}}